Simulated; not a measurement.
{"formula": "LiSr4B3N6", "space_group": "Im-3m", "property": "elastic stiffness", "method": {"name": "r²SCAN, from the stresses under strains of about 1% with the atoms relaxed, at 0 K", "program": "dft", "known_error": "In our tests of r²SCAN on semiconductors and insulators without moments, the bulk modulus was typically 6% from the measured one (167 crystals), and the shear modulus 4%, mostly too high (57)."}, "notes": ["The constants are the independent ones, in Voigt's notation.", "The first three moduli are a polycrystal's, as Hill's means of Reuss's and Voigt's bounds, and they give the sound speeds and the Debye temperature. The hydrostatic bulk modulus is a single crystal's, in the limit of zero pressure. The minimum conductivity is Cahill's estimate of what vibrations alone would carry in the same solid fully disordered, at high temperature, and isn't the crystal's.", "An elastically stable crystal can still have unstable vibrations.", "The remaining notes are on the crystal's structure and ground state.", "The gap in r²SCAN is typically 20 to 30% too narrow, by our tests."], "structure": {"cell": {"a": 7.445}, "sites": [["Li", "2a", 0, 0, 0], ["Sr", "8c", 0.25, 0.25, 0.25], ["B", "6b", 0, 0.5, 0.5], ["N", "12e", 0.3198, 0, 0]], "relaxed_in": "r²SCAN", "starting_structure": "a measured one from the Crystallography Open Database"}, "values": {"bulk_modulus_GPa": 79.4, "shear_modulus_GPa": 42.8, "young_modulus_GPa": 109, "poisson_ratio": 0.27, "elastically_stable": true, "elastic_constants_GPa": {"C11": 138, "C12": 50.3, "C44": 42.2}, "density_g_per_cm3": 3.81, "hydrostatic_bulk_modulus_GPa": 79.4, "bulk_modulus_bounds_GPa": [79.4, 79.4], "shear_modulus_bounds_GPa": [42.8, 42.8], "universal_anisotropy_index": 0.0, "bulk_over_shear_modulus": 1.86, "young_moduli_along_x_y_z_GPa": [111, 111, 111], "linear_compressibilities_along_x_y_z_per_TPa": [4.2, 4.2, 4.2], "longitudinal_sound_speed_km_per_s": 5.98, "transverse_sound_speed_km_per_s": 3.35, "mean_sound_speed_km_per_s": 3.73, "debye_temperature_K": 453, "minimum_lattice_thermal_conductivity_W_per_m_K": 1.2}, "measured": ["Measured: density 3.797 g/cm³ (cubic, X-ray density)."], "ground_state": {"method": "r²SCAN", "program": "dft", "energy_above_hull_meV_per_atom": 0, "magnetic_order": "none"}, "run_times": {"this_property": ["r²SCAN relaxation in a fixed cell for the elastic constants, 2 runs (14 atoms, 5×5×5 k-mesh, 4 steps): 11 to 13 s each on 16 vCPUs (AMD EPYC)."]}}